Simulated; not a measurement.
{"formula": "CrNi12Zn3", "space_group": "P4/mmm", "property": "relaxed structure and formation energy", "method": {"name": "r²SCAN", "program": "dft", "known_error": "On magnetic metals in our tests, it missed measured formation enthalpies by 0.08 eV per atom and volumes by 2% on average. Its competing phases and elements may have used any of our builds. Put on one zero, their energies agreed within 0.13 meV per atom in nine of ten, but about one magnetic run in fifty ended in another state."}, "notes": ["A learned potential took the relaxation's first steps, and DFT finished it. No distortion of lower symmetry was looked for, except any that an order of spins or orbitals brings, so the crystal may be unstable against one.", "The hull is built from a list of measured and predicted phases of these elements, in the same method. Most of those were relaxed by a learned potential and then loosely by DFT, which in a few left the potential's cell as it was.", "In our tests the cohesive energies of 22 transition metals missed by 0.4 eV per atom on average, and a compound carries its elements' errors in proportion.", "The states at the Fermi level are averaged over about 0.1 eV.", "A label such as Ni1 counts that element's sites, in the structure's order.", "The formation energy is relative to antiferromagnetic bcc Cr, ferromagnetic fcc Ni and hcp Zn.", "Our list of phases has no other structure of this formula, so none was compared.", "r²SCAN puts the magnetic metals Cr, Fe and Co too low in energy beside many of their compounds, so one that has been made can seem unstable, most of all where that element is among its competing phases. In our tests, the formation energies of CoSb, Co₂P, Zr₂Co, HfCo₂, FeGe, FeSi and Cr₃Si lay about 0.1 to 0.2 eV per atom above measured ones, but those of Pt's alloys with Cr or Fe (CrPt₃, FePt, FePt₃ and Fe₃Pt) lay about as far below.", "r²SCAN can give a metal moments that are too large, or that the real one lacks, and can choose the wrong order."], "values": {"formation_energy_eV_per_atom": -0.084, "energy_above_hull_meV_per_atom": 11, "cohesive_energy_eV_per_atom": 4.07, "band_gap_eV": 0.0, "states_at_fermi_level_per_eV_per_atom": 0.78, "unenhanced_sommerfeld_coefficient_mJ_per_K2_per_mol_of_atoms": 1.83, "density_g_per_cm3": 9.0, "volume_Å3_per_atom": 10.98, "magnetic_order": "ferrimagnetic", "kind_of_order_is_decided_in_this_method": true, "net_moment_μB_per_formula_unit": 2.52, "dimensions_of_bonding": 3, "is_polar": false, "nearest_neighbours_Å": {"Cr–Ni": 2.48, "Ni–Ni": 2.48, "Ni–Zn": 2.49}, "neighbours": {"Cr": "12 Ni (8 at 2.48 and 4 at 2.49 Å) [cuboctahedron]", "Ni1": "8 Ni at 2.48 Å and 4 Cr at 2.49 Å [cuboctahedron]", "Ni2, Ni3 and Ni5": "4 Zn at 2.49 to 2.50 Å and 8 Ni at 2.49 to 2.50 Å [cuboctahedron]", "Ni4": "2 Cr at 2.48 Å, 8 Ni (2 at 2.48, 4 at 2.49 and 2 at 2.50 Å) and 2 Zn at 2.52 Å [cuboctahedron]", "Zn1 and Zn2": "12 Ni at 2.49 to 2.52 Å [cuboctahedron]"}, "shortest_distances_of_other_pairs_Å": {"Cr–Cr": 3.52, "Zn–Zn": 3.52, "Cr–Zn": 3.54}, "lowest_mixture_of_other_formulas": [{"formula": "Ni", "share_of_atoms": 0.562}, {"formula": "NiZn", "space_group": "P4/mmm", "share_of_atoms": 0.375, "formation_energy_eV_per_atom": -0.254, "structure_is_from": "the Materials Project"}, {"formula": "Cr", "share_of_atoms": 0.062}], "energy_above_that_mixture_meV_per_atom": 11}, "structure": {"cell": {"a": 3.524, "c": 14.147}, "sites": [["Cr", "1a", 0, 0, 0], ["Ni", "1c", 0.5, 0.5, 0], ["Ni", "1d", 0.5, 0.5, 0.5], ["Ni", "2h", 0.5, 0.5, 0.2491], ["Ni", "4i", 0, 0.5, 0.1234], ["Ni", "4i", 0, 0.5, 0.3744], ["Zn", "1b", 0, 0, 0.5], ["Zn", "2g", 0, 0, 0.2503]], "relaxed_in": "r²SCAN", "before_relaxation": {"source": "a calculated one from the Alexandria database", "space_group": "P4/mmm", "cell": {"a": 3.557, "c": 14.304}, "sites": [["Cr", "1a", 0, 0, 0], ["Ni", "1c", 0.5, 0.5, 0], ["Ni", "1d", 0.5, 0.5, 0.5], ["Ni", "2h", 0.5, 0.5, 0.2477], ["Ni", "4i", 0, 0.5, 0.1197], ["Ni", "4i", 0, 0.5, 0.3739], ["Zn", "1b", 0, 0, 0.5], ["Zn", "2g", 0, 0, 0.2485]]}}, "notes_on_the_results": {"notes": ["The relaxed crystal is itself among the listed phases, one from Alexandria."]}, "run_times": {"relaxation_and_ground_state": ["The learned potential PET-OMat, first guess at the structure, which DFT may not use (16 atoms): 7 s on 4 vCPUs (Intel Xeon).", "r²SCAN single point, 8 runs (16 atoms): from 16 s (50 k-points, spin-polarised) to 52 s (196 k-points, spin-polarised, light settings) on 4 vCPUs (Intel Xeon), summing to 4.3 min.", "r²SCAN single point, 14 runs (spin-polarised): from 12 s (16 atoms, 256 k-points, light settings) to 6.2 min (64 atoms, 120 k-points) on 16 vCPUs, summing to 17 min.", "r²SCAN relaxation, 4 runs (spin-polarised): from 22 s (16 atoms, 256 k-points, 5 steps) to 4.4 min (64 atoms, 60 k-points, 4 steps) on 16 vCPUs, summing to 6.1 min.", "r²SCAN single point with band energies (16 atoms, 1,176 k-points, bands at 141 k-points, spin-polarised): 53 s on 16 vCPUs (AMD EPYC).", "Together these used 6.6 vCPU-hours."]}}